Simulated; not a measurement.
{"formula": "Sc2GeSe4", "space_group": "Fd-3m", "property": "point defect", "of": {"defect": "Mn on Ge's site"}, "method": {"name": "r²SCAN+rVV10 supercell at one k-point, searched from several starting structures in PBEsol, corrected for its size, and set against HSE06's band edges", "program": "VASP 6.6.1, with our DFT code for the band edges and the permittivity, and pydefect 0.10.1 for the correction", "known_error": "Twenty-nine levels of Ti to Cu, nearly all in tetrahedral semiconductors, were 0.2 eV from measured ones on average, but both in gaps of over 3.5 eV were 0.8 too high; formation energies were 0.5 eV off for Schottky and Frenkel pairs, nearly all in halides, and a like calculation of neutral oxygen vacancies was 0.8 eV off."}, "notes": ["Charges from +3 to −1 were calculated, in a supercell of 56 atoms whose images lie 11.3 Å apart. There, at one mean-value k-point, away from Γ, VASP relaxed 28 defect structures with PBEsol, and then, with r²SCAN+rVV10, the best at each charge that the defect held. A relaxation stops, often at its first step in the second functional, once it is predicted to gain under 4 meV more in the first or 8 meV in the second, and that gain is counted. One that runs out of steps may have up to 50 meV left. The size correction (after Kumagai and Oba) uses a static permittivity of 21.", "Only the nearest neighbours are listed, so longer bonds may be left out."], "caution": "Some of these results are doubtful; see the notes after them.", "structure": {"origin_choice": 2, "cell": {"a": 11.253}, "sites": [["Sc", "16c", 0, 0, 0], ["Ge", "8b", 0.375, 0.375, 0.375], ["Se", "32e", 0.2402, 0.2402, 0.2402]], "relaxed_in": "r²SCAN+rVV10", "starting_structure": "a calculated one from the Open Quantum Materials Database"}, "values": {"host_band_gap_eV": 1.25, "stable_charges": [0], "transition_levels": [], "formation_energy_with_fermi_level_at_valence_band_top_eV": {"0": -0.56}, "formation_energy_with_fermi_level_in_mid_gap_eV": -0.56, "growth_for_these_energies": {"favours_the_defect": "most", "chemical_potentials_from_elements_at_0_K_eV": {"Mn": -1.44, "Ge": -0.07}, "in_equilibrium_with": ["the phases into which the crystal would decompose, in its place", "solid GeSe from Alexandria", "solid MnSe from the Materials Project"]}, "unpaired_electrons": {"0": 5}}, "ground_state": {"method": "r²SCAN+rVV10", "program": "our DFT code", "energy_above_hull_meV_per_atom": 88, "magnetic_order": "none"}, "notes_on_the_results": {"notes": ["Its formation energy is below zero at every Fermi level, so either the crystal takes up this defect in bulk, or a competing phase that would limit it isn't listed.", "Aligned by the mean electrostatic potential, HSE06's valence-band top lies 0.05 eV below r²SCAN+rVV10's, and its conduction-band bottom 0.38 eV above r²SCAN+rVV10's, whose gap is 0.82 eV with the supercell's settings. Unless it is said below, a deep level stays put while those edges move, so its depth changes by that edge's shift.", "The defect is neutral at every Fermi level, with no level in the gap.", "At a charge of 0, with five unpaired electrons and 96% of the atoms' spin on one Mn, it has 4 Se at 2.54 Å, where Ge had 4 Se at 2.63 Å.", "These energies put the crystal 88 meV per atom above its competing phases of other formulas, so it is taken as level with them, which narrows the chemical potentials' range or fixes them.", "At a charge of +2 at least one starting structure didn't settle, or rearranged the whole cell, and is left out. Where Mn has a partly filled d or f shell, its levels are less sure, since r²SCAN misplaces such a shell.", "With the Fermi level at the valence-band top, the formation energy is 3.53 eV at a charge of +3, 2.88 eV at +1 and 3.96 eV at −1. By these runs those charges are never stable, and in a larger cell the defect may not keep them.", "Elemental Mn is taken as antiferromagnetic, body-centred cubic δ-Mn. That came out below α-Mn, the real form at room temperature, in the collinear magnetic orders that we calculated. No growth is in equilibrium with so unstable a crystal. Its own atoms' chemical potentials are on average 0.09 eV higher than those that are used, and one element's may be many times that, which would shift the formation energies, but not the levels.", "The remaining notes are on the crystal's structure and ground state.", "Another structure of this formula, one built by analogy in space group Pnma, lies 16 meV per atom below the crystal.", "At its size, the gap in r²SCAN+rVV10 is typically 20 to 40% too narrow, by our tests, and can be under half the real one."]}, "run_times": {"this_property": ["Our DFT code, r²SCAN single point, 2 runs (14 atoms): 8 s (3×3×3 k-mesh) and 10 s (5×5×5 k-mesh) on 4 vCPUs (AMD EPYC).", "Our DFT code, r²SCAN single point with band energies, 3 runs (14 atoms, 4×4×4 k-mesh): from 12 s (bands at 15 k-points) to 16 s (bands at 33 k-points) on 4 vCPUs (AMD EPYC), summing to 42 s.", "Our DFT code, HSE06 single point with band energies (14 atoms, 4×4×4 k-mesh, bands at 2 k-points): 1.9 min on 16 vCPUs (AMD EPYC).", "Our DFT code, r²SCAN single point with band energies (14 atoms, 4×4×4 k-mesh, bands at 4 k-points): 9 s on 4 vCPUs (AMD EPYC).", "Our DFT code, r²SCAN DFPT Γ-point phonons, permittivity and Born charges with their ground state (14 atoms, 4×4×4 k-mesh, 6×6×6 k-mesh for the density and further k-points of its own for the field's response): 73 s on 16 vCPUs (AMD EPYC).", "pydefect, finite-size charge corrections, 29 runs: 2 to 3 s each on 4 vCPUs, summing to 62 s.", "Its runs, timed or not, include those on the perfect crystal, and any on an element, but not those behind its hull of competing phases."]}}